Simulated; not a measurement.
{"formula": "Ta2O5", "space_group": "Pmmn", "property": "lattice thermal conductivity", "of": {"temperature_K": 300}, "method": {"name": "the phonons' Boltzmann equation with three-phonon, four-phonon and isotope scattering, and wave-like tunnelling between branches, on forces from r²SCAN", "program": "The DFT code, phono3py 4.13 and FourPhonon 1.3, with our own scripts for the force constants", "known_error": "In our test of r²SCAN near 300 K on 44 crystals that are bonded in three dimensions, it lay typically 13% above single crystals' measured values and 50% above polycrystals', and one in ten was off by a factor of 2."}, "notes": ["The conductivity is a mean over directions, for the perfect lattice as it is at 0 K, whether or not that survives to this temperature.", "The force constants were fitted to the forces in 100 randomly displaced supercells, with Born charges found by perturbation theory with r²SCAN.", "The strongest bonds set the cubic forces' share, which says little of a loosely held atom.", "The carriers' medians are weighted by the heat that each mode carries, and that of the free path needn't be the product of the other two. These medians follow whichever modes still carry the heat, so more scattering can raise them.", "The carriers' speed along a direction is only its part that way, and the figures that name no direction are of the mean.", "Branches are counted from the lowest at each wavevector.", "The phonons' mesh has 507 wavevectors, and a listed mode's share of the heat is that of all its equivalent wavevectors together. The modes nearest Γ also stand for the longer waves that the mesh misses, so their shares, and those of the lowest frequencies, depend on the mesh.", "Tunnelling between branches is in the conductivity, and is left out of the shares of the heat and of the medians.", "The grains' walls are taken to scatter every phonon. The values by axis within one grain have the bulk crystal's tunnelling.", "An element's sites are numbered in the order in which the structure lists them.", "Wavevectors q are in the reciprocal axes of the conventional cell.", "The values leave out spin–orbit coupling.", "The remaining notes are on the crystal's structure and ground state.", "The gap in r²SCAN is typically 20 to 30% too narrow, by our tests."], "caution": "The crystal's structure or ground state is in some doubt; see the notes after the results.", "structure": {"origin_choice": 2, "cell": {"a": 3.837, "b": 13.004, "c": 3.876}, "sites": [["Ta", "4e", 0.25, 0.1041, 0.0299], ["O", "2a", 0.25, 0.25, 0.0062], ["O", "4e", 0.25, 0.1008, 0.5095], ["O", "4e", 0.25, 0.5649, 0.9973]], "relaxed_in": "r²SCAN", "starting_structure": "a calculated one from the Materials Project"}, "values": {"conductivity_W_per_m_K": 11, "conductivity_by_axis_W_per_m_K": {"a": 10, "b": 4.8, "c": 18}, "isotopically_pure_conductivity_W_per_m_K": 11, "conductivity_in_100_nm_grains_W_per_m_K": 8.7, "conductivity_by_axis_within_one_100_nm_grain_W_per_m_K": {"a": 7.5, "b": 3.9, "c": 15}, "frequency_below_which_heat_is_carried_in_100_nm_grains_cm-1": {"50%": 115, "90%": 330}, "percent_of_heat_by_the_lowest_three_branches_in_100_nm_grains": 30, "lattice_thermal_diffusivity_mm2_per_s": 4.8, "isochoric_heat_capacity_MJ_per_m3_K": 2.28, "heat_carriers": {"median_free_path_nm": 16, "median_speed_km_per_s": 4.1, "median_lifetime_ps": 4.1, "percent_of_heat_capacity_that_carries_half_the_heat": 4.2}, "heat_carriers_along_the_best_direction": {"median_speed_km_per_s": 4.6, "median_lifetime_ps": 2.2, "percent_of_heat_capacity_that_carries_half_the_heat": 2.6}, "heat_carriers_along_the_worst_direction": {"median_speed_km_per_s": 2.5, "median_lifetime_ps": 4.3, "percent_of_heat_capacity_that_carries_half_the_heat": 0.88}, "frequency_below_which_heat_is_carried_cm-1": {"50%": 90, "90%": 282}, "percent_of_heat_by_frequency_cm-1": {"0 to 50": 18, "50 to 100": 35, "100 to 150": 19, "150 to 200": 7, "200 to 250": 7, "250 to 300": 4, "300 to 350": 2, "350 to 400": 2, "over 400": 5}, "percent_of_heat_by_branch": {"1": 11, "2": 14, "3": 14, "4": 9, "5": 9, "6": 7, "7 to 42": 37}, "modes_that_carry_the_most_heat": [{"branch": 2, "at": "q = (1/13, 0, 0)", "equivalent_wavevectors": 2, "frequency_cm-1": 19, "speed_km_per_s": 2.8, "lifetime_ps": 320, "percent_of_heat": 3.3}, {"branch": 1, "at": "q = (1/13, 1/3, 0)", "equivalent_wavevectors": 4, "frequency_cm-1": 30, "speed_km_per_s": 2.4, "lifetime_ps": 86, "percent_of_heat": 1.5}, {"branch": 2, "at": "q = (0, 0, 1/13)", "equivalent_wavevectors": 2, "frequency_cm-1": 17, "speed_km_per_s": 2.5, "lifetime_ps": 170, "percent_of_heat": 1.5}, {"branch": 3, "at": "q = (1/13, 0, 0)", "equivalent_wavevectors": 2, "frequency_cm-1": 44, "speed_km_per_s": 5.6, "lifetime_ps": 28, "percent_of_heat": 1.2}, {"branch": 5, "at": "q = (1/13, 1/3, 1/13)", "equivalent_wavevectors": 8, "frequency_cm-1": 75, "speed_km_per_s": 5.4, "lifetime_ps": 7.1, "percent_of_heat": 1.1}, {"branch": 1, "at": "q = (1/13, 0, 1/13)", "equivalent_wavevectors": 4, "frequency_cm-1": 21, "speed_km_per_s": 2.6, "lifetime_ps": 55, "percent_of_heat": 0.9}, {"branch": 1, "at": "q = (1/13, 1/3, 1/13)", "equivalent_wavevectors": 8, "frequency_cm-1": 39, "speed_km_per_s": 3.0, "lifetime_ps": 17, "percent_of_heat": 0.8}, {"branch": 2, "at": "q = (1/13, 1/3, 0)", "equivalent_wavevectors": 4, "frequency_cm-1": 35, "speed_km_per_s": 3.4, "lifetime_ps": 23, "percent_of_heat": 0.8}], "heat_capacity_weighted_anharmonic_linewidth_percent_of_frequency": 2.7, "cubic_forces_at_classical_thermal_displacements_percent_of_harmonic": 14, "four_phonon_percent_of_heat_carrying_phonons_scattering": 10, "tunnelling_percent_of_conductivity": 5}, "measured": ["Measured on Ta2O5 (phase not stated): thermal conductivity 0.12 W/(m K) (cross-plane, 0.5-2.0 um sputtered film on silicon).", "Measured on Ta2O5 (phase not stated): thermal conductivity 0.2 W/(m K) (thin film coating, photothermal displacement)."], "ground_state": {"method": "r²SCAN", "program": "dft", "energy_above_hull_meV_per_atom": 14, "magnetic_order": "none"}, "notes_on_the_results": {"notes": ["The conductivity would be 13% higher without four-phonon scattering, and 4% lower in the relaxation-time approximation.", "Our own correction for the longest sound waves, which phono3py's mesh samples poorly, gives 6% of the conductivity.", "Tunnelling isn't calculated again for the mean values without four-phonon scattering, with one isotope of each element and in grains, but is held at 0.51 W/(m K).", "By the fitted force constants, the lowest optical mode at Γ is 28 cm⁻¹, moving the atoms mostly along a, with 77% of its kinetic energy on Ta and 23% on O (15% on O2); and the lowest mode of the waves that double the cell, at q = (0, 1/2, 0), is 19 cm⁻¹, moving the atoms mostly along a, with 80% of its kinetic energy on Ta and 20% on O (10% on O2). Under 40 cm⁻¹ the fit can be off by tens of cm⁻¹, and can hide a weak instability.", "A separate calculation of its harmonic spectrum, by frozen waves, found no imaginary mode at its own wavevectors.", "The remaining notes are on the crystal's structure and ground state.", "The crystal lies 14 meV per atom above another structure of this formula, one built by analogy with a form of Nb₂O₅, in space group C2/c."]}, "run_times": {"this_property": ["Drawing of randomly displaced supercells: 2 s on 4 vCPUs (AMD EPYC).", "r²SCAN single point, 54 runs: from 8 s (70 atoms, 4 k-points) to 19 s (70 atoms, 2×2×2 k-mesh) on 16 vCPUs (AMD EPYC), summing to 9.0 min.", "r²SCAN single point, 50 runs: from 13 s (42 atoms, 6 k-points) to 26 s (56 atoms, 6 k-points) on 4 vCPUs (AMD EPYC), summing to 15 min.", "r²SCAN DFPT permittivity and Born charges with their ground state (14 atoms, 50 k-points, further k-points of its own for the field's response): 18 s on 16 vCPUs (AMD EPYC).", "phono3py and FourPhonon, phonon Boltzmann transport with three-phonon scattering and randomly sampled four-phonon processes, after a fit of force constants to given forces (14 atoms, 507 three-phonon q-points): 3.6 min on 16 vCPUs (AMD EPYC).", "Together these used 4.5 vCPU-hours."]}}